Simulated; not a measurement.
{"formula": "BeSe", "space_group": "P4_2/mnm", "property": "Seebeck coefficient against doping and temperature", "of": {"carriers": "holes"}, "method": {"name": "Boltzmann equation at a constant relaxation time, on HSE06's bands with spin–orbit coupling, as our own script fitted them to its levels and r²SCAN's", "program": "The DFT code and BoltzTraP2 26.3.1", "known_error": "In our only tests with gaps over 1 eV in r²SCAN, on three oxides and TiCoSb, whose gaps reach 2.2 eV, it fell short of all 14 measured coefficients, typically by a third."}, "notes": ["BoltzTraP2 interpolated the bands from 152 k-points that symmetry leaves distinct, and misses further points near the edges by about 1 meV.", "Each mass is that of one parabolic band with as many holes and the same conductivity or Seebeck coefficient.", "The values without an axis are for grains of all orientations side by side.", "While one sign of carrier conducts, the coefficient depends on how the relaxation time changes with energy, and not on its length. The second set of values has scattering in proportion to the density of states, which in doped crystals missed measurements by more, nearly always falling short, and sometimes had the wrong sign.", "Doping only moves the Fermi level in the static crystal's bands, which is crude at 10²¹ per cm³. Phonon drag and polarons are left out, and whether the crystal can be so doped or so heated isn't calculated.", "The remaining notes are on the crystal's structure and ground state.", "The gap in r²SCAN is typically 20 to 30% too narrow, by our tests."], "structure": {"cell": {"a": 6.267, "c": 3.666}, "sites": [["Be", "4f", 0.1691, 0.1691, 0], ["Se", "4g", 0.191, 0.809, 0]], "relaxed_in": "r²SCAN", "starting_structure": "a calculated one from the Alexandria database"}, "values": {"net_doping_per_cm3": [1e+18, 1e+19, 1e+20, 1e+21], "seebeck_coefficient_microvolt_per_K": {"300 K": [476, 285, 131, 41], "600 K": [595, 399, 215, 81], "900 K": [662, 464, 273, 118]}, "seebeck_coefficient_with_scattering_by_density_of_states_microvolt_per_K": {"300 K": [393, 207, 81, 15], "600 K": [516, 321, 152, 38], "900 K": [584, 387, 202, 62]}, "seebeck_coefficient_by_axis_microvolt_per_K": {"a": {"300 K": [471, 280, 128, 42], "600 K": [592, 395, 213, 82], "900 K": [660, 463, 272, 118]}, "c": {"300 K": [496, 303, 141, 38], "600 K": [606, 409, 220, 78], "900 K": [665, 467, 274, 116]}}, "conductivity_over_relaxation_time_1e18_per_ohm_m_s": {"300 K": [0.033, 0.33, 3.0, 31], "600 K": [0.031, 0.31, 3.1, 31], "900 K": [0.031, 0.31, 3.1, 31]}, "conductivity_over_relaxation_time_by_axis_1e18_per_ohm_m_s": {"a": {"300 K": [0.038, 0.37, 3.4, 34], "600 K": [0.035, 0.35, 3.4, 34], "900 K": [0.034, 0.34, 3.4, 34]}, "c": {"300 K": [0.023, 0.23, 2.4, 25], "600 K": [0.024, 0.24, 2.5, 25], "900 K": [0.025, 0.25, 2.5, 25]}}, "fermi_level_below_the_valence_band_top_eV": {"300 K": [-0.07, -0.01, 0.08, 0.32], "600 K": [-0.21, -0.09, 0.05, 0.31], "900 K": [-0.38, -0.2, 0.0, 0.29]}, "conductivity_mass_in_electron_masses": {"300 K": [0.85, 0.86, 0.93, 0.91], "600 K": [0.9, 0.9, 0.91, 0.91], "900 K": [0.91, 0.91, 0.91, 0.92]}, "seebeck_mass_in_electron_masses": {"300 K": [0.88, 0.9, 1.1, 1.4], "600 K": [1.1, 1.1, 1.2, 1.4], "900 K": [1.2, 1.2, 1.3, 1.5]}, "highest_power_factor_over_relaxation_time_1e10_W_per_m_K2_s": {"300 K": 6.0, "600 K": 20, "900 K": 42}, "doping_at_that_power_factor_per_cm3": {"300 K": 3e+20, "600 K": 1e+21, "900 K": 1e+21}, "seebeck_coefficient_at_that_power_factor_microvolt_per_K": {"300 K": 88, "600 K": 81, "900 K": 118}, "with_a_coefficient_of_at_least_100_microvolt_per_K": {"highest_power_factor_over_relaxation_time_1e10_W_per_m_K2_s": {"300 K": 5.8, "600 K": 19}, "doping_at_that_power_factor_per_cm3": {"300 K": 2e+20, "600 K": 6e+20}, "seebeck_coefficient_at_that_power_factor_microvolt_per_K": {"300 K": 102, "600 K": 101}}, "gap_of_these_bands_eV": 3.6}, "ground_state": {"method": "r²SCAN", "program": "dft", "energy_above_hull_meV_per_atom": 62, "magnetic_order": "none"}, "notes_on_the_results": {"notes": ["The bands are r²SCAN's, corrected by a fit to HSE06's own levels at 45 k-points. Near the edges the fit misses a point that is left out of it by about 3 meV, on average.", "The bands have a gap of 3.60 eV, against a gap of 3.22 eV in r²SCAN with spin–orbit coupling.", "Within 0.3 eV of their top, the valence bands have maxima at Γ (one valley), at Γ (one valley, 0.11 eV lower) and at Γ (one valley, 0.29 eV lower).", "The highest power factor is sought among the dopings of 10¹⁷ to 10²¹ per cm³ that give the coefficient the carriers' own sign, and leave the Fermi level within 0.5 eV of the gap. At 600 and 900 K it is still rising at one of those limits. At 300 and 600 K its coefficient is under 100 μV/K in size, so the carriers' own conduction of heat would leave a poor thermoelectric.", "The remaining notes are on the crystal's structure and ground state.", "The crystal lies 62 meV per atom above another structure of this formula, one from the Materials Project in space group F-43m."]}, "run_times": {"this_property": ["r²SCAN+SOC single point with band energies, 3 runs (8 atoms, 72 k-points): from 7 s (bands at 36 k-points) to 16 s (bands at 112 k-points) on 16 vCPUs, summing to 34 s.", "r²SCAN+SOC single point with band energies (8 atoms, 72 k-points, bands at 9 k-points): 7 s on 4 vCPUs (Intel Xeon).", "Gaussian-process model of a hybrid's correction to the bands, 3 runs: 1 s each on 4 vCPUs (AMD EPYC), summing to 3 s.", "HSE06+SOC single point with band energies, 2 runs (8 atoms, 45 k-points, light settings): 27 s (bands at 16 k-points) and 49 s (bands at 20 k-points) on 16 vCPUs.", "BoltzTraP2, band interpolation and Boltzmann transport (8 atoms, 8 bands, 152 irreducible k-points): 4 s on 4 vCPUs (AMD EPYC).", "BoltzTraP2, band interpolation and search for valleys (8 atoms, 8 bands, 152 irreducible k-points): 2 s on 4 vCPUs (AMD EPYC).", "Together these used 30 vCPU-minutes."]}}